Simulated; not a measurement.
{"formula": "Zr6GaTe2", "space_group": "P-62m", "property": "relaxed structure and formation energy", "method": {"name": "r²SCAN", "program": "dft", "known_error": "On compounds other than oxides and halides in our tests, it missed measured formation enthalpies by 0.06 eV per atom and volumes by 1.6% on average. Its competing phases and elements may have used any of our builds. Put on one zero, their energies agreed within 0.13 meV per atom in nine of ten, but about one magnetic run in fifty ended in another state."}, "notes": ["A learned potential took the relaxation's first steps, and DFT finished it. No distortion of lower symmetry was looked for, except any that an order of spins or orbitals brings, so the crystal may be unstable against one.", "The values with spin–orbit coupling rest on a further run, with no atom moved. All the others leave it out.", "The hull is built from a list of measured and predicted phases of these elements, in the same method. Most of those were relaxed by a learned potential and then loosely by DFT, which in a few left the potential's cell as it was.", "In our tests the cohesive energies of 22 transition metals missed by 0.4 eV per atom on average, and a compound carries its elements' errors in proportion.", "The states at the Fermi level are averaged over about 0.1 eV.", "A label such as Zr1 counts that element's sites, in the structure's order.", "Our list of phases has no other structure of this formula, so none was compared."], "structure": {"cell": {"a": 7.6, "c": 3.941}, "sites": [["Zr", "3f", 0.406, 0, 0], ["Zr", "3g", 0.7561, 0, 0.5], ["Ga", "1a", 0, 0, 0], ["Te", "2d", "1/3", "2/3", 0.5]], "relaxed_in": "r²SCAN", "before_relaxation": {"source": "a calculated one, made by putting other elements into a structure from the Materials Project or the Crystallography Open Database and relaxing it with the learned potential PET-OMat", "space_group": "P-62m", "cell": {"a": 7.649, "c": 3.901}, "sites": [["Zr", "3f", 0.4031, 0, 0], ["Zr", "3g", 0.7534, 0, 0.5], ["Ga", "1a", 0, 0, 0], ["Te", "2d", "1/3", "2/3", 0.5]]}}, "values": {"formation_energy_eV_per_atom": -0.691, "energy_above_hull_meV_per_atom": 0, "cohesive_energy_eV_per_atom": 5.3, "band_gap_eV": 0.0, "states_at_fermi_level_per_eV_per_atom": 0.79, "unenhanced_sommerfeld_coefficient_mJ_per_K2_per_mol_of_atoms": 1.86, "density_g_per_cm3": 7.35, "volume_Å3_per_atom": 21.9, "magnetic_order": "none", "formation_energy_with_spin_orbit_eV_per_atom": -0.687, "band_gap_with_spin_orbit_eV": 0.0, "states_at_fermi_level_with_spin_orbit_per_eV_per_atom": 0.78, "dimensions_of_bonding": 3, "is_polar": false, "nearest_neighbours_Å": {"Zr–Ga": 2.71, "Zr–Te": 2.93}, "neighbours": {"Zr1": "4 Te at 3.03 Å, 1 Ga at 3.09 Å and 6 Zr (2 at 3.31 and 4 at 3.33 Å)", "Zr2": "2 Ga at 2.71 Å, 2 Te at 2.93 Å and 8 Zr (2 at 3.21, 2 at 3.31 and 4 at 3.33 Å)", "Ga": "9 Zr (6 at 2.71 and 3 at 3.09 Å) [tricapped trigonal prism]", "Te": "9 Zr (3 at 2.93 and 6 at 3.03 Å)"}, "shortest_distances_of_other_pairs_Å": {"Ga–Ga": 3.94}, "lowest_mixture_of_other_formulas": [{"formula": "Zr3Te", "space_group": "I-4", "share_of_atoms": 0.508, "formation_energy_eV_per_atom": -0.577, "structure_is_from": "the Materials Project"}, {"formula": "Zr3Ga2", "space_group": "P4/mbm", "share_of_atoms": 0.278, "formation_energy_eV_per_atom": -0.619, "structure_is_from": "the Materials Project"}, {"formula": "Zr5Te4", "space_group": "I4/m", "share_of_atoms": 0.214, "formation_energy_eV_per_atom": -0.961, "structure_is_from": "the Materials Project"}], "energy_above_that_mixture_meV_per_atom": -20}, "notes_on_the_results": {"notes": ["Through its 4 Te, Zr1 shares edges with 8 Zr, and corners with 16 Zr (Zr–Te–Zr 68 to 140°). Through its 2 Te, Zr2 shares edges with 2 Zr, and corners with 12 Zr (Zr–Te–Zr 68 to 140°). That count leaves out Ga.", "The formation energy is relative to ω-Zr (lower in r²SCAN than its usual form), α-Ga and trigonal Te.", "The relaxed crystal is itself among the listed phases, one built by analogy with a form of Zr₆FeTe₂.", "No lower state came from starting with parallel or opposed spins."]}, "run_times": {"relaxation_and_ground_state": ["The learned potential PET-MAD, first guess at the structure, which DFT may not use (9 atoms): 10 s on 4 vCPUs (AMD EPYC).", "r²SCAN single point, 10 runs (9 atoms): from 9 s (225 k-points, light settings) to 30 s (225 k-points, spin-polarised, light settings) on 4 vCPUs (AMD EPYC), summing to 2.9 min.", "r²SCAN single point, 4 runs (18 atoms, spin-polarised, light settings): from 13 s (5×5×5 k-mesh) to 27 s (162 k-points) on 16 vCPUs (AMD EPYC), summing to 84 s.", "r²SCAN relaxation (9 atoms, 250 k-points, 6 steps): 25 s on 4 vCPUs (AMD EPYC).", "r²SCAN single point with band energies (9 atoms, 270 k-points, bands at 128 k-points): 9 s on 16 vCPUs (AMD EPYC).", "r²SCAN single point with density of states (9 atoms, 128 k-points, 1,024-point k-mesh for the density of states): 19 s on 4 vCPUs (AMD EPYC).", "r²SCAN+SOC single point with density of states (9 atoms, 128 k-points, 1,024-point k-mesh for the density of states): 70 s on 16 vCPUs (Intel Xeon).", "Together these used 59 vCPU-minutes."]}}